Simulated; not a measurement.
{"formula": "GdScO3", "space_group": "Pnma", "property": "relaxed structure and formation energy", "method": {"name": "r²SCAN", "program": "dft", "known_error": "On oxides and halides in our tests, it missed measured formation enthalpies by 0.07 eV per atom and volumes by 1% on average. Its competing phases and elements may have used one too. Put on one zero, their energies agreed within 0.13 meV per atom in nine of ten, but about one magnetic run in fifty ended in another state."}, "notes": ["A learned potential took the relaxation's first steps, and DFT finished it. No distortion of lower symmetry was looked for, except any that an order of spins or orbitals brings, so the crystal may be unstable against one.", "The hull is built from a list of measured and predicted phases of these elements, in the same method. Most of those were relaxed by a learned potential and then loosely by DFT, which in a few left the potential's cell as it was.", "In our tests the cohesive energies of 22 transition metals missed by 0.4 eV per atom on average, and a compound carries its elements' errors in proportion.", "A label such as O1 counts that element's sites, in the structure's order.", "The formation energy is relative to ferromagnetic hcp Gd, hcp Sc (ferromagnetic in r²SCAN, unlike the real metal; the moments lower that metal by about 40 meV per Sc atom) and O₂ molecules.", "The gap in r²SCAN is typically 20 to 30% too narrow, by our tests.", "r²SCAN can choose the wrong magnetic order, or give one to a crystal that really has none."], "values": {"formation_energy_eV_per_atom": -3.801, "energy_above_hull_meV_per_atom": 0, "cohesive_energy_eV_per_atom": 7.11, "band_gap_eV": 4.62, "gap_is_direct": true, "least_direct_gap_eV": 4.62, "density_g_per_cm3": 6.64, "volume_Å3_per_atom": 12.51, "magnetic_order": "antiferromagnetic", "kind_of_order_is_decided_in_this_method": true, "net_moment_μB_per_formula_unit": 0.0, "dimensions_of_bonding": 3, "is_polar": false, "nearest_neighbours_Å": {"Sc–O": 2.09, "Gd–O": 2.26}, "neighbours": {"Gd": "8 O at 2.26 to 2.85 Å [1 more O at 3.37 Å]", "Sc": "6 O (2 at 2.09, 2 at 2.11 and 2 at 2.12 Å) [ScO₆ octahedron]", "O1": "2 Sc at 2.12 Å and 2 Gd at 2.26 and 2.36 Å", "O2": "2 Sc at 2.09 and 2.11 Å and 3 Gd (1 at 2.30, 1 at 2.58 and 1 at 2.85 Å)"}, "shortest_distances_of_other_pairs_Å": {"Gd–Sc": 3.21, "Gd–Gd": 3.84, "Sc–Sc": 3.97}, "lowest_mixture_of_other_formulas": [{"formula": "Gd3ScO6", "space_group": "R-3", "share_of_atoms": 0.667, "formation_energy_eV_per_atom": -3.763, "structure_is_by_analogy": true}, {"formula": "Sc2O3", "space_group": "Ia-3", "share_of_atoms": 0.333, "formation_energy_eV_per_atom": -3.857, "structure_is_from": "the Materials Project"}], "energy_above_that_mixture_meV_per_atom": -6}, "measured": ["Measured at an unlisted temperature: a = 5.742 Å, b = 7.926 Å and c = 5.482 Å (Zhurnal Neorganicheskoi Khimii 32, 2087, 1987; COD 1539552). The relaxed volume is 0.3% larger. In the measured cell, the relaxed fractional coordinates put every atom within 0.02 Å of its measured place.", "The measured magnetic order is antiferromagnetic, by magnetisation and heat capacity, on a single crystal, at low temperature (Sheng et al., Chinese Physics B, 2020).", "The measured Néel temperature is 2.6 K, by magnetisation and heat capacity, on a single crystal (Sheng et al., Chinese Physics B, 2020).", "The measured longitudinal speed of sound is 6.57 km/s, averaged as for a polycrystal, from the elastic constants (Pestka et al., Applied Physics Letters, 2008).", "The measured transverse speed of sound is 3.55 km/s, averaged as for a polycrystal, from the elastic constants (Pestka et al., Applied Physics Letters, 2008).", "The measured melting point is 2423 K, by differential thermal analysis (Uecker et al., arXiv:1304.1631, 2013).", "The measured highest Raman-active phonon that isn't an LO mode is 669 cm⁻¹, at room temperature, by Raman scattering, on a single crystal (Chaix-Pluchery and Kreisel, arXiv:0904.3896, 2009).", "The measured static permittivity is 23.8, a mean over directions, at room temperature, by capacitance measurement, on a single crystal (Coh et al., arXiv:1005.2767, 2010).", "The measured static permittivity is 19.2, along a, at room temperature, by capacitance measurement, on a single crystal (Coh et al., arXiv:1005.2767, 2010). In this crystal's measurements the axes have been renamed where needed, so that they should be the calculated cell's. The papers may name them otherwise.", "The measured static permittivity is 29.5, along b, at room temperature, by capacitance measurement, on a single crystal (Coh et al., arXiv:1005.2767, 2010). In this crystal's measurements the axes have been renamed where needed, so that they should be the calculated cell's. The papers may name them otherwise.", "The measured static permittivity is 22.8, along c, at room temperature, by capacitance measurement, on a single crystal (Coh et al., arXiv:1005.2767, 2010). In this crystal's measurements the axes have been renamed where needed, so that they should be the calculated cell's. The papers may name them otherwise.", "The measured Stokes shift of dilute Ce³⁺ in this crystal is 0.74 eV (assessed by Dorenbos, Journal of Materials Chemistry C, 2023).", "Measured: density 6.638 g/cm³ (perovskite, from unit-cell volume).", "Measured: volume 12.47 Å³/atom (diffraction)."], "structure": {"cell": {"a": 5.75, "b": 7.944, "c": 5.479}, "sites": [["Gd", "4c", 0.0609, 0.25, 0.4819], ["Sc", "4a", 0, 0, 0], ["O", "4c", 0.4498, 0.25, 0.6221], ["O", "8d", 0.1953, 0.5638, 0.6929]], "relaxed_in": "r²SCAN", "before_relaxation": {"source": "a measured one from the Crystallography Open Database", "space_group": "Pnma", "cell": {"a": 5.742, "b": 7.926, "c": 5.482}, "sites": [["Gd", "4c", 0.0594, 0.25, 0.4839], ["Sc", "4a", 0, 0, 0], ["O", "4c", 0.4494, 0.25, 0.6201], ["O", "8d", 0.1956, 0.5623, 0.6927]]}}, "notes_on_the_results": {"notes": ["Through its 8 O, Gd shares faces with 2 Sc, edges with 4 Gd and 4 Sc, and corners with 6 Gd and 2 Sc. Through its 6 O, Sc shares faces with 2 Gd, edges with 4 Gd, and corners with 2 Gd and 6 Sc (Sc–O–Sc 140 to 143°).", "Learned potentials relaxed some other structures of this formula and put them higher, and DFT didn't calculate them, so one may still be lower. The nearest are in space groups P6_3cm and P6_3/mmc, and are estimated to lie about 25 and 40 meV per atom higher.", "The relaxed crystal is itself among the listed phases, one from the Materials Project, and the Materials Project or the COD lists a sample in its space group.", "The band gap is direct, at Γ."]}, "run_times": {"relaxation_and_ground_state": ["r²SCAN single point, 11 runs (20 atoms, spin-polarised): from 12 s to 23 s (both of those: 36 k-points, light settings) on 4 vCPUs, summing to 3.1 min.", "r²SCAN single point, 12 runs (spin-polarised): from 11 s (40 atoms, 18 k-points, light settings) to 81 s (20 atoms, 150 k-points) on 16 vCPUs, summing to 4.7 min.", "r²SCAN relaxation (20 atoms, 36 k-points, spin-polarised, 6 steps): 14 s on 16 vCPUs (Intel Xeon).", "r²SCAN single point with band energies, 2 runs (20 atoms, 150 k-points, spin-polarised): 21 s (bands at 4 k-points) and 75 s (bands at 70 k-points) on 16 vCPUs.", "Together these used 1.9 vCPU-hours."]}}